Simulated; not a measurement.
{"step": "Al(CH3)3* + CuI* → Al(CH3)3I* + Cu*", "face": "Cu(111)", "about": "Part of a network of reactions for the thermal atomic layer deposition of Cu on itself. The slab was cut from the crystal at rev-vdW-DF2's lattice (a = 3.608 Å), and is 6.2 Å thick, with its lowest 50% of atoms held. In rev-vdW-DF2's tests of this slab with Cl, CO and an adatom, a finer k-mesh than the energies' moved an energy of adsorption by up to 0.02 eV (1.4%), a wider cell (where the site was the same) by 0.03 eV (2.2%), and more held layers by 0.04 eV (3.0%), where the percentages are of those energies' mean size.", "method": "Plane-wave PAW DFT in our DFT code. rev-vdW-DF2 made the structures and vibrations, from starts that learned potentials proposed, and r²SCAN+rVV10, optB88-vdW and RPBE are single points on those structures. optB88-vdW is close kin to rev-vdW-DF2, so their agreement shows little, and RPBE has no dispersion, so it binds large fragments too weakly. A star marks what is adsorbed. Each fragment is alone in its cell on a clean face, where a film that grows is crowded and rough. Energies are electronic, with no zero-point energy unless they say so. The slab is Cu64, with its lowest 32 atoms held, in a cell of 0.90 nm² by 27.5 Å, with a dipole correction. Its k-mesh is 2×2 shifted for structures and 4×4 shifted for energies, which are extrapolated from a Gaussian smearing of 0.2 eV. Each energy had a search for lower electronic states. rev-vdW-DF2's also tested for a magnet, and the other methods have spin only where it found one. Wavenumbers are with the slab held still, so by the reduced mass the stretch of a bond to one of its atoms is too low, by up to about half where that atom is much the lighter. Reactants and products are each at their lowest found, and apart, from runs that aren't among those timed here. For a metal complex that any cycle doses, a whole silane, H2, O2, O3 and N2O, that is only among the forms in which it lands from the gas. Atoms count as bonded within 1.22 times the sum of their covalent radii plus 0.1 Å, and hollows of different stacking aren't told apart.", "search": "The learned potential PET-MAD began 36 scans and 80 guesses with the bonds half made, and refined the lowest. Another learned potential climbed from 32 copies of the lowest tops. DFT tried 1 of the lowest paths, and a lower one may exist. Moves between sites and conformers are taken to be faster than the step. One calculator jumped between all these structures, which is the likely cause of any warning on its trajectory's energy.", "known_errors": ["Against 15 barriers of small molecules on Ru, Rh, Ir and NiAl, derived from measurements (three are those of functionals that match molecular beams, one of them RPBE), the mean absolute error was 0.41 eV (46% of the mean size) in rev-vdW-DF2, 0.50 (55%) in r²SCAN+rVV10, 0.35 (39%) in optB88-vdW and 0.16 (18%) in RPBE. On average rev-vdW-DF2 put the 7 from the gas 0.56 eV (77%) too low, the 5 splittings on the surface 0.29 eV (31%) too low and the 3 recombinations 0.28 eV (22%) too high. In rev-vdW-DF2, 29 differences between them of over 0.2 eV (0.87 on average) were 58% off, and 86% had the right sign. So rev-vdW-DF2 missed our pass mark (0.2 eV and 25%, with differences under 50% off and 85% right in sign). RPBE met it. Trends between faces are barely tested. No measured case had a halogen, a precursor or a large ligand, or was on Mo or a silicide.", "In all 26 whole reactions that were checked against tabulated enthalpies (of metal halides, carbonyls and RuO₄), all four methods put the way from the gaseous precursor to the film too far uphill, by a mean 1.6 to 1.9 eV a molecule (47% to 57% of the mean size). Their spread doesn't show this error, and how it's shared among the steps is unknown.", "A random 162 steps were searched again on PET-MAD alone, about three times as hard and from another seed. In rev-vdW-DF2 its top was over 0.1 eV lower (about 14% of a typical barrier) in 24, and that much higher in 11. Only 10 of the lower ones were converged saddles that lead to the products, and those were at most 0.5 eV lower.", "As a test of the program alone, VASP made r²SCAN+rVV10 single points on the same structures for 1099 steps of smaller fragments without spin. Its barriers differed from our DFT code's by a mean 0.004 eV (0.6% of their mean size), and by at most 0.03."], "outcome": "On the lowest proposed path DFT couldn't converge this step's saddle, so the barrier is only an estimate, which may be too high or too low. The top is no stationary point: DFT relaxed it with its reacting coordinates held where PET-MAD's path was highest, and with springs on any other bond within the adsorbate that was about to part. Its distances from the slab were held too, as a first relaxation slid away from that point or was otherwise unsound. ", "reaction_energy_eV": {"rev-vdW-DF2": 0.31, "r²SCAN+rVV10": 0.5, "optB88-vdW": 0.26, "RPBE": 0.03, "range": "0.47 eV, 171% of their mean size (0.24 eV without RPBE)", "signs": "too near zero to tell"}, "in_rev-vdW-DF2": {"apart": {"Al(CH3)3*": "Al to 3 Cu", "CuI*": "Cu to 3 Cu; I to 2 Cu", "Al(CH3)3I*": "I to 3 Cu", "Cu*": "Cu to 3 Cu"}, "at_the_top": {"bonds_to_the_slab_Å": {"H12–Cu(s)": [1.81]}, "own_bonds_Å": {"Al1–C2": 1.99, "Al1–C6": 2.1, "C6–H7": 1.14, "Al1–C10": 2.02, "Al1–Cu14": 2.99, "C6–Cu14": 2.21, "H7–Cu14": 1.85, "Al1–I15": 2.58}, "bader_charge_e": -0.15, "bader_charges_e": {"Al1": 2.26, "C2": -0.73, "C6": -0.74, "C10": -0.73, "Cu14": 0.38, "I15": -0.66}, "work_function_eV": {"clean": 5.02, "with_it": 4.42}, "d_band_centre_of_the_bonded_atoms_when_clean_eV": -2.44, "largest_move_of_a_slab_atom_Å": 0.15, "wavenumbers_cm-1": "95i 55i 10 16 38 43 51 66 76 104 131 142 157 180 207 240 262 279 416 444 513 540 571 590 649 657 674 1149 1164 1213 1296 1302 1341 1347 1396 1410 2530 2567 2737 2764 2894 2899 2907 2946 2970", "structure_Å": "Al1 0.00 0.00 3.05; C2 -0.27 -1.92 2.61; H3 -1.29 -2.17 2.25; H4 0.48 -2.36 1.90; H5 -0.12 -2.52 3.53; C6 -1.79 1.04 2.67; H7 -2.76 1.40 3.14; H8 -2.23 0.31 1.95; H9 -1.46 1.97 2.17; C10 1.67 0.99 2.49; H11 2.52 0.34 2.75; H12 2.00 1.58 1.58; H13 1.67 1.83 3.21; Cu14 -2.14 1.06 4.85; I15 0.68 -0.03 5.54; Cu(s) 1.29 0.73 0.14"}}, "run_times": ["a search for a fragment's poses with the learned potential PET-MAD (77 atoms): 1,148 s on 16 vCPUs (Intel Xeon).", "a search for a step's saddles with the learned potential PET-MAD (79 atoms): 6,211 s on 16 vCPUs (Intel Xeon).", "rev-vdW-DF2 search for a saddle and its ends in our DFT code, with the learned potential PET-MAD choosing the steps (79 atoms): 6,619 s on 16 vCPUs (Intel Xeon).", "rev-vdW-DF2 relaxation of a slab in our DFT code (64 atoms): 33 s on 16 vCPUs (AMD EPYC).", "rev-vdW-DF2 single point on a slab in our DFT code, with a search for lower electronic states, 3 runs (64 to 79 atoms): 21 to 641 s each on 16 vCPUs (AMD EPYC).", "r²SCAN+rVV10 single point on a slab in our DFT code, with a search for lower electronic states, 2 runs (64 to 79 atoms): 349 to 644 s each on 16 vCPUs (Intel Xeon).", "optB88-vdW single point on a slab in our DFT code, with a search for lower electronic states, 2 runs (64 to 79 atoms): 155 to 156 s each on 16 vCPUs (Intel Xeon).", "RPBE single point on a slab in our DFT code, with a search for lower electronic states, 2 runs (64 to 79 atoms): 87 to 126 s each on 16 vCPUs (Intel Xeon).", "searches for saddles and their ends with a learned potential, and not DFT (79 atoms): 62 s on one shared H100.", "rev-vdW-DF2 relaxation of a held top in our DFT code, with the learned potential PET-MAD choosing the steps (79 atoms): 239 s on 16 vCPUs (Intel Xeon).", "rev-vdW-DF2 force constants of an adsorbate by finite differences in our DFT code, 3 runs (79 atoms): 744 to 1,084 s each on 16 vCPUs (AMD EPYC, Intel Xeon)."]}